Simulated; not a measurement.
{"formula": "Y6PN2S3", "space_group": "C2/m", "property": "optical response and colour of a metal", "method": {"name": "r²SCAN", "program": "dft", "known_error": "In our tests on 21 metals, its reflectance near 633 nm missed the measured one by 4 percentage points in the median, but by 19 to 28 in copper, TiN and AuAl₂, and in an earlier test by 38 in VN."}, "notes": ["The spectrum is that of independent particles, without local fields or spin–orbit coupling. The free electrons' damping isn't calculated, but taken as 0.1 eV. The transitions between bands are smeared by 0.1 eV, and their lifetimes, which would smooth peaks and dips, are left out.", "A reflectance is a flat surface's at normal incidence, and the colour is that of its mirror reflection in daylight. They and ε are means over polarisations. The film is free-standing and has that mean ε, and the sunlight is AM1.5G. The sphere is far smaller than the wavelength, and a value for a range is a mean over photon energy. The dip is the lowest clear local minimum from 390 to 750 nm, and its place is only rough.", "The lowest plasmon is taken as the first energy at which ε₁ rises through zero with an ε₂ under 2, or under 5 if that zero is sharp. The strongest peak of energy loss can lie far higher."], "structure": {"cell": {"a": 16.621, "b": 3.74, "c": 7.684, "beta": 104.85}, "sites": [["Y", "4i", 0.1691, 0, 0.1184], ["Y", "4i", 0.1779, 0, 0.5625], ["Y", "4i", 0.4846, 0, 0.7432], ["P", "2a", 0, 0, 0], ["N", "4i", 0.329, 0, 0.6614], ["S", "2c", 0, 0, 0.5], ["S", "4i", 0.3364, 0, 0.1686]], "relaxed_in": "r²SCAN", "starting_structure": "a calculated one from the Alexandria database"}, "values": {"unscreened_plasma_energy_of_free_electrons_eV": 3.36, "least_unscreened_plasma_energy_over_polarisations_eV": 3.05, "polarisation_of_plasmon_and_onset": "in the direction in which the crystal conducts best", "lowest_plasmon_eV": 2.12, "interband_onset_eV": null, "width_of_clear_window_above_plasmon_eV": 0.0, "reflectance_percent": {"450 nm": 16, "550 nm": 11, "633 nm": 37, "650 nm": 42}, "permittivity_at_633_nm": {"ε1": -0.84, "ε2": 2.7}, "dip_in_reflectance": {"wavelength_nm": 520, "reflectance_percent": 9}, "interband_ε2": {"0.5 eV": 35, "0.75 eV": 22, "1 eV": 8.3, "1.25 eV": 9.3, "1.5 eV": 6.4, "2 eV": 2.5, "3 eV": 2.8, "5 eV": 6.0}, "plasmonic_quality_−ε1/ε2_at_633_nm": 0.31, "colour_CIELAB": {"L*": 46, "a*": 32, "b*": 1, "C*": 32}, "sunlight_absorbed_by_an_opaque_piece_percent": 54, "daylight_through_a_10_nm_film_percent": 80, "width_of_hyperbolic_range_eV": 0.0, "absorption_of_a_small_sphere_in_water_um2_per_um3": {"400 to 700 nm": 20, "700 to 1350 nm": 18}, "mean_interband_ε2_from_800_to_2500_nm": 14}, "ground_state": {"method": "r²SCAN", "program": "dft", "energy_above_hull_meV_per_atom": 65, "magnetic_order": "none"}, "notes_on_the_results": {"notes": ["The free electrons' plasma energy is 3.36 eV (3.6 along b, 3.4 nearly perpendicular to the bc plane and 3.0 at 7° from c). The plasmon is given for light polarised in the direction in which the crystal conducts best. With the transitions between bands, the lowest plasmon lies at 2.12 eV, where that polarisation's ε₁ rises through zero and ε₂, with the free electrons' part, is 1.9.", "For light polarised in the direction in which the crystal conducts best, the ε₂ of the transitions between bands is already over 1 at 0.3 eV, the lowest energy that is looked at, so no onset is given. It is over 1 at the plasmon, so no clear window, in which it would stay under 1, opens there.", "At 633 nm, by axis, ε is −1.4 + 1.7i at 48° from c, −1.3 + 2.2i along b and 0.21 + 4.2i at 33° from a. Depending on the polarisation, the reflectance runs from 28 to 43%, a contrast of 15 points.", "Between 0.5 and 5 eV, a small sphere of it in water absorbs with its most prominent peak at 1.81 eV, where its cross-section for each volume is 61 μm² per μm³ and ε is −3.0 + 2.2i for the polarisation that absorbs most. The sphere's plasmon needs ε₁ near −3.5 and a small ε₂.", "From 1.05 eV to 1.33 eV, ε₁ is negative for one polarisation and positive for another, and that is the widest of several such stretches. But to count as hyperbolic it has to be larger in size than ε₂ in both, and no such range is 0.05 eV wide. Within that stretch it comes nearest at 1.12 eV, where ε is −16 + 8.5i at 47° from a and 4.5 + 7.5i at 32° from c."]}, "run_times": {"this_property": ["r²SCAN single point with independent-particle optics (12 atoms, 288 k-points, 148 bands, k·p interpolation between the k-points): 46 s on 16 vCPUs (AMD EPYC)."]}}